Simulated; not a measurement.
{"formula": "Nd2TeS2", "space_group": "P-3m1", "property": "lattice thermal conductivity", "of": {"temperature_K": 600}, "method": {"name": "the phonons' Boltzmann equation with three-phonon, four-phonon and isotope scattering, and wave-like tunnelling between branches, on forces from r²SCAN+rVV10", "program": "Our DFT code, phono3py 4.13 and FourPhonon 1.3, with our own scripts for the force constants", "known_error": "In our test of r²SCAN near 300 K on 44 crystals that are bonded in three dimensions, it lay typically 13% above single crystals' measured values and 50% above polycrystals', and one in ten was off by a factor of 2."}, "notes": ["The conductivity is a mean over directions, for the perfect lattice as it is at 0 K, whether or not that survives to this temperature.", "The force constants were fitted to the forces in 114 randomly displaced supercells, with Born charges found by perturbation theory in our DFT code with r²SCAN.", "The strongest bonds set the cubic forces' share, which says little of a loosely held atom.", "The carriers' medians are weighted by the heat that each mode carries, and that of the free path needn't be the product of the other two. These medians follow whichever modes still carry the heat, so more scattering can raise them.", "Branches are counted from the lowest at each wavevector.", "The phonons' mesh has 2,601 wavevectors, and a listed mode's share of the heat is that of all its equivalent wavevectors together. The modes nearest Γ also stand for the longer waves that the mesh misses, so their shares, and those of the lowest frequencies, depend on the mesh. The four-phonon rates are sampled at random, so the lifetime and share of a mode that is scattered mostly that way can be far off.", "Tunnelling between branches is in the conductivity, and is left out of the shares of the heat and of the medians.", "The 4f levels of Nd, which scatter phonons and hold heat in a real crystal, are left out.", "Wavevectors q are in the reciprocal axes of the conventional cell.", "Our tests of these vibrations against measurement had no crystal with a partly filled 4f shell in the core.", "The values leave out spin–orbit coupling.", "The remaining notes are on the crystal's structure and ground state.", "Nd is calculated as trivalent, with its 4f electrons held in the core, so their moment and levels are left out. Its PAW file is pslibrary's, regenerated with an added f projector that was set by agreement with VASP.", "The gap in r²SCAN+rVV10 is typically 20 to 30% too narrow, by our tests.", "The ground state's values with spin–orbit coupling are our DFT code's without it, plus the changes that VASP finds in r²SCAN, since our DFT code can't add it with our PAW files that hold 4f electrons in the core."], "structure": {"cell": {"a": 4.629, "c": 7.744}, "sites": [["Nd", "2d", "1/3", "2/3", 0.2662], ["Te", "1a", 0, 0, 0], ["S", "2d", "1/3", "2/3", 0.6353]], "relaxed_in": "r²SCAN+rVV10", "starting_structure": "a measured one from the Crystallography Open Database"}, "values": {"conductivity_W_per_m_K": 1.9, "conductivity_by_axis_W_per_m_K": {"a": 1.8, "b": 1.8, "c": 2.1}, "isotopically_pure_conductivity_W_per_m_K": 1.9, "conductivity_in_100_nm_grains_W_per_m_K": 1.5, "conductivity_by_axis_within_one_100_nm_grain_W_per_m_K": {"a": 1.4, "b": 1.4, "c": 1.7}, "frequency_below_which_heat_is_carried_in_100_nm_grains_cm-1": {"50%": 57, "90%": 115}, "percent_of_heat_by_the_lowest_three_branches_in_100_nm_grains": 71, "lattice_thermal_diffusivity_mm2_per_s": 1.3, "isochoric_heat_capacity_MJ_per_m3_K": 1.42, "heat_carriers": {"median_free_path_nm": 13, "median_speed_km_per_s": 2.0, "median_lifetime_ps": 6.0, "percent_of_heat_capacity_that_carries_half_the_heat": 2.2}, "frequency_below_which_heat_is_carried_cm-1": {"50%": 51, "90%": 103}, "percent_of_heat_by_frequency_cm-1": {"0 to 20": 11, "20 to 40": 27, "40 to 60": 24, "60 to 80": 21, "80 to 100": 7, "100 to 120": 3, "120 to 140": 2, "140 to 160": 1, "over 160": 4}, "percent_of_heat_by_branch": {"1": 21, "2": 28, "3": 27, "4": 7, "5": 5, "6": 2, "7 to 15": 11}, "modes_that_carry_the_most_heat": [{"branch": 3, "at": "q = (1/17, 0, 0)", "equivalent_wavevectors": 6, "frequency_cm-1": 20, "speed_km_per_s": 4.1, "lifetime_ps": 37, "percent_of_heat": 4.2}, {"branch": 2, "at": "q = (0, 1/17, 1/9)", "equivalent_wavevectors": 6, "frequency_cm-1": 17, "speed_km_per_s": 2.5, "lifetime_ps": 52, "percent_of_heat": 1.8}, {"branch": 3, "at": "q = (0, 0, 1/9)", "equivalent_wavevectors": 2, "frequency_cm-1": 19, "speed_km_per_s": 3.9, "lifetime_ps": 48, "percent_of_heat": 1.8}, {"branch": 3, "at": "q = (1/17, 0, 1/9)", "equivalent_wavevectors": 6, "frequency_cm-1": 31, "speed_km_per_s": 4.3, "lifetime_ps": 16, "percent_of_heat": 1.8}, {"branch": 1, "at": "q = (1/17, 0, 0)", "equivalent_wavevectors": 6, "frequency_cm-1": 9, "speed_km_per_s": 1.9, "lifetime_ps": 74, "percent_of_heat": 1.7}, {"branch": 1, "at": "q = (0, 1/17, 1/9)", "equivalent_wavevectors": 6, "frequency_cm-1": 13, "speed_km_per_s": 2.0, "lifetime_ps": 67, "percent_of_heat": 1.6}, {"branch": 2, "at": "q = (1/17, 1/17, 1/9)", "equivalent_wavevectors": 12, "frequency_cm-1": 21, "speed_km_per_s": 2.4, "lifetime_ps": 24, "percent_of_heat": 1.4}, {"branch": 2, "at": "q = (1/17, 0, 1/9)", "equivalent_wavevectors": 6, "frequency_cm-1": 13, "speed_km_per_s": 2.0, "lifetime_ps": 58, "percent_of_heat": 1.3}], "heat_capacity_weighted_anharmonic_linewidth_percent_of_frequency": 3.2, "cubic_forces_at_classical_thermal_displacements_percent_of_harmonic": 27, "four_phonon_percent_of_heat_carrying_phonons_scattering": 17, "tunnelling_percent_of_conductivity": 5}, "ground_state": {"method": "r²SCAN+rVV10", "program": "our DFT code", "energy_above_hull_meV_per_atom": 2, "magnetic_order_without_4f_moments": "none"}, "notes_on_the_results": {"notes": ["The conductivity would be 24% higher without four-phonon scattering, and 1% lower in the relaxation-time approximation.", "Our own correction for the longest sound waves, which phono3py's mesh samples poorly, gives 7% of the conductivity.", "The grains' walls are taken to scatter every phonon. The conductivity in grains includes 0.10 W/(m K) of tunnelling, which was calculated again with the walls' scattering added to the modes' widths. The values by axis within one grain include tunnelling.", "Tunnelling isn't calculated again for the mean values without four-phonon scattering and with one isotope of each element, but is held at 0.10 W/(m K).", "By the fitted force constants, the lowest optical mode at Γ is 76 cm⁻¹, moving the atoms mostly perpendicular to c, with 91% of its kinetic energy on Nd; and the lowest mode of the waves that double the cell, at A, is 49 cm⁻¹, moving the atoms mostly perpendicular to c, with 84% of its kinetic energy on Nd and 16% on S. A mode can be low because its atoms are heavy, so these shares needn't show which atom is held most loosely.", "A separate calculation of its harmonic spectrum, by frozen waves, found no imaginary mode at its own wavevectors."]}, "run_times": {"this_property": ["Drawing of randomly displaced supercells: 1 s on 4 vCPUs (AMD EPYC).", "Our DFT code, r²SCAN+rVV10 single point, 58 runs: from 6 s (25 atoms, 12 k-points) to 20 s (30 atoms, 18 k-points) on 16 vCPUs (AMD EPYC), summing to 11 min.", "Our DFT code, r²SCAN+rVV10 single point, 60 runs: from 13 s (20 atoms, 2×2×2 k-mesh) to 29 s (20 atoms, 16 k-points) on 4 vCPUs (AMD EPYC), summing to 19 min.", "Our DFT code, r²SCAN DFPT permittivity and Born charges with their ground state (5 atoms, 144 k-points, 144-point k-mesh for the field's response in a reduced basis, 864-point k-mesh for the sum of the electric susceptibility): 1.8 min on 4 vCPUs (AMD EPYC).", "phono3py and FourPhonon, phonon Boltzmann transport with three-phonon scattering and randomly sampled four-phonon processes, after a fit of force constants to given forces (5 atoms, 2,601 three-phonon q-points): 2.4 min on 16 vCPUs (Intel Xeon).", "Together these used 5.1 vCPU-hours."]}}